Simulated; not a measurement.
{"series": "Permittivity and gap: Ruddlesden–Popper Ca₃M₂O₇, stress-free", "what_changes": "M", "about": "These values are gathered from the members' own records, and the series may have further members that aren't given here. A pair of members is compared in the methods that have both. The methods disagree on it if two put it in opposite orders, each by more than any stated margin, and it's otherwise too close to tell if one is within that margin. Signs are counted likewise. A percentage is null where the mean size is within the margin. Agreement between methods doesn't show that they're right.", "quantities": [{"quantity": "1000 over the mean static permittivity", "methods_and_checks": [{"for": ["Hf", "Sn", "Zr"], "about": "DFT in VASP at 0 K, in small ordered cells, from structures that the learned potential PET-MAD proposed. Each functional has its own relaxations. A ferroelectric cell's permittivity is that of one frozen domain. So a dopant or strain that makes it more polar can lower it here, and yet raise it at room temperature, by bringing the Curie point nearer. No such permittivity has a check against measurements. Of the checks against measurements that bear on such cells, r²SCAN+rVV10 passed 2 and missed none, as the members' records say."}, {"for": ["Ti"], "about": "DFT in VASP at 0 K, in small ordered cells, from structures that the learned potential PET-MAD proposed. Each functional has its own relaxations. A ferroelectric cell's permittivity is that of one frozen domain. So a dopant or strain that makes it more polar can lower it here, and yet raise it at room temperature, by bringing the Curie point nearer. No such permittivity has a check against measurements. Of the checks against measurements that bear on such cells, r²SCAN+rVV10 passed 2 and missed 2, as the members' records say."}], "members": [{"member": "Hf", "note": "By formal charges, its ions' shifts give a polarisation in µC/cm² of 13.9 in r²SCAN+rVV10, 14.4 in PBEsol and 15.1 in the LDA.", "r²SCAN+rVV10": 50.0, "PBEsol": 45.7, "LDA": 48.3}, {"member": "Sn", "note": "By formal charges, its ions' shifts give a polarisation in µC/cm² of 11.7 in r²SCAN+rVV10, 12.4 in PBEsol and 12.8 in the LDA.", "r²SCAN+rVV10": 73.6, "PBEsol": 67.3, "LDA": 71.2}, {"member": "Ti", "note": "By formal charges, its ions' shifts give a polarisation in µC/cm² of 11.2 in r²SCAN+rVV10, 14.5 in PBEsol and 12.8 in the LDA. Its own record lists a doubt.", "r²SCAN+rVV10": 14.0, "PBEsol": 14.4, "LDA": 17.1}, {"member": "Zr", "note": "By formal charges, its ions' shifts give a polarisation in µC/cm² of 15.3 in r²SCAN+rVV10, 15.6 in PBEsol and 16.3 in the LDA.", "r²SCAN+rVV10": 42.3, "PBEsol": 39.1, "LDA": 42.6}], "agreement": {"margin": 0.6, "all methods": {"on_each_member's_sign": {"agree": 4, "disagree": 0}, "on_each_pair's_order": {"agree": 6, "disagree": 0}}, "PBEsol against r²SCAN+rVV10": {"on_each_member's_sign": {"agree": 4, "disagree": 0}, "on_each_pair's_order": {"agree": 6, "disagree": 0}, "mean_difference": -3.35, "mean_absolute_difference_as_percent_of_the_mean_size": 7.9, "mean_absolute_difference_in_changes_between_members_as_percent_of_their_mean_size": 11.4}, "LDA against r²SCAN+rVV10": {"on_each_member's_sign": {"agree": 4, "disagree": 0}, "on_each_pair's_order": {"agree": 6, "disagree": 0}, "mean_difference": -0.175, "mean_absolute_difference_as_percent_of_the_mean_size": 4.2, "mean_absolute_difference_in_changes_between_members_as_percent_of_their_mean_size": 9.9}}}, {"quantity": "the permittivity between fields of ±1 MV/cm along the most polarisable axis", "methods_and_checks": [{"for": ["Hf", "Sn", "Zr"], "about": "DFT in VASP at 0 K, in small ordered cells, from structures that the learned potential PET-MAD proposed. Each functional has its own relaxations. For such cells it has no check against measurements."}, {"for": ["Ti"], "about": "DFT in VASP at 0 K, in small ordered cells, from structures that the learned potential PET-MAD proposed. Each functional has its own relaxations. Of the checks against measurements that bear on such cells, r²SCAN+rVV10 passed none and missed 1, as the members' records say."}], "members": [{"member": "Hf", "r²SCAN+rVV10": 20.9, "PBEsol": 23.0, "LDA": 21.5}, {"member": "Sn", "r²SCAN+rVV10": 13.4, "PBEsol": 15.1, "LDA": 14.4}, {"member": "Ti", "note": "Its own record lists a doubt.", "r²SCAN+rVV10": 94.3, "PBEsol": 101.0, "LDA": 76.1}, {"member": "Zr", "r²SCAN+rVV10": 25.2, "PBEsol": 27.1, "LDA": 24.5}], "agreement": {"margin": 2.3, "all methods": {"on_each_member's_sign": {"agree": 4, "disagree": 0}, "on_each_pair's_order": {"agree": 6, "disagree": 0}}, "PBEsol against r²SCAN+rVV10": {"on_each_member's_sign": {"agree": 4, "disagree": 0}, "on_each_pair's_order": {"agree": 6, "disagree": 0}, "mean_difference": 3.1, "mean_absolute_difference_as_percent_of_the_mean_size": 8.1, "mean_absolute_difference_in_changes_between_members_as_percent_of_their_mean_size": 6.2}, "LDA against r²SCAN+rVV10": {"on_each_member's_sign": {"agree": 4, "disagree": 0}, "on_each_pair's_order": {"agree": 6, "disagree": 0}, "mean_difference": -4.33, "mean_absolute_difference_as_percent_of_the_mean_size": 13.3, "mean_absolute_difference_in_changes_between_members_as_percent_of_their_mean_size": 23.8}}}, {"quantity": "the gap, in eV", "methods_and_checks": ["DFT in VASP at 0 K, in small ordered cells, from structures that the learned potential PET-MAD proposed. Each functional has its own relaxations, but for the hybrids and any G₀W₀, which are on the r²SCAN+rVV10 structures. Of the checks against measurements that bear on such cells, HSE06 passed 1 and missed none, as the members' records say."], "members": [{"member": "Hf", "r²SCAN+rVV10": 5.06, "PBEsol": 4.46, "LDA": 4.43, "HSE06": 6.2, "dielectric-dependent hybrid": 6.85}, {"member": "Sn", "r²SCAN+rVV10": 3.53, "PBEsol": 2.79, "LDA": 3.03, "HSE06": 4.55, "dielectric-dependent hybrid": 5.23}, {"member": "Ti", "note": "Its own record lists a doubt.", "r²SCAN+rVV10": 2.92, "PBEsol": 2.56, "LDA": 2.55, "HSE06": 4.11, "dielectric-dependent hybrid": 4.23}, {"member": "Zr", "r²SCAN+rVV10": 4.58, "PBEsol": 4.02, "LDA": 4.04, "HSE06": 5.7, "dielectric-dependent hybrid": 6.25}], "agreement": {"margin": 0.02, "all methods": {"on_each_member's_sign": {"agree": 4, "disagree": 0}, "on_each_pair's_order": {"agree": 6, "disagree": 0}}, "PBEsol against r²SCAN+rVV10": {"on_each_member's_sign": {"agree": 4, "disagree": 0}, "on_each_pair's_order": {"agree": 6, "disagree": 0}, "mean_difference": -0.565, "mean_absolute_difference_as_percent_of_the_mean_size": 14.0, "mean_absolute_difference_in_changes_between_members_as_percent_of_their_mean_size": 15.8}, "LDA against r²SCAN+rVV10": {"on_each_member's_sign": {"agree": 4, "disagree": 0}, "on_each_pair's_order": {"agree": 6, "disagree": 0}, "mean_difference": -0.51, "mean_absolute_difference_as_percent_of_the_mean_size": 12.7, "mean_absolute_difference_in_changes_between_members_as_percent_of_their_mean_size": 11.0}, "HSE06 against r²SCAN+rVV10": {"on_each_member's_sign": {"agree": 4, "disagree": 0}, "on_each_pair's_order": {"agree": 6, "disagree": 0}, "mean_difference": 1.12, "mean_absolute_difference_as_percent_of_the_mean_size": 27.8, "mean_absolute_difference_in_changes_between_members_as_percent_of_their_mean_size": 7.1}, "dielectric-dependent hybrid against r²SCAN+rVV10": {"on_each_member's_sign": {"agree": 4, "disagree": 0}, "on_each_pair's_order": {"agree": 6, "disagree": 0}, "mean_difference": 1.62, "mean_absolute_difference_as_percent_of_the_mean_size": 40.2, "mean_absolute_difference_in_changes_between_members_as_percent_of_their_mean_size": 19.7}}}]}